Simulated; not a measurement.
{"formula": "C10H8Dy2N4O14S", "space_group": "C2/c", "property": "point defect", "of": {"defect": "O vacancy", "site": ["O", "8f", 0.2385, 0.4012, 0.6809]}, "method": {"name": "r²SCAN+rVV10 supercell at one k-point, searched from several starting structures in PBEsol, corrected for its size, and set against HSE06's band edges", "program": "VASP 6.6.1, with our DFT code for the band edges and the permittivity, and pydefect 0.10.1 for the correction", "known_error": "Seven anion vacancies' levels were 0.6 eV from measured ones on average; formation energies were 0.5 eV off for Schottky and Frenkel pairs, nearly all in halides, and a like calculation of neutral oxygen vacancies was 0.8 eV off."}, "notes": ["The remaining notes are on the crystal's structure and ground state.", "Dy is calculated as trivalent, with its 4f electrons held in the core, so their moment and levels are left out. Its PAW file is pslibrary's, regenerated with an added f projector that was set by agreement with VASP.", "The gap in r²SCAN+rVV10 is usually too narrow, but the 4f levels that are left out, above all Pr's and Tb's, can really lie inside a wide gap, and make the real one narrower still."], "caution": "Some of these results are doubtful; see the notes after them.", "values": {"host_band_gap_eV": 4.52, "stable_charges": [2, 0], "further_charges_may_be_stable": true, "transition_levels": [{"charges": "+2/0", "above_valence_band_eV": 1.75, "below_conduction_band_eV": 2.77}], "formation_energy_with_fermi_level_at_valence_band_top_eV": {"+2": -1.87, "0": 1.62}, "formation_energy_with_fermi_level_in_mid_gap_eV": 1.62, "growth_for_these_energies": {"chemical_potentials_from_elements_at_0_K_eV": {"O": -2.24}, "in_equilibrium_with": ["the phases into which the crystal would decompose, in its place", "elemental C", "elemental S", "solid C₃H₃O₃N₃ from the Materials Project", "solid (NH₄)₂SO₄ from the Materials Project"]}}, "structure": {"cell": {"a": 20.935, "b": 6.584, "c": 12.869, "beta": 108.91}, "sites": [["Dy", "8f", 0.1474, 0.0662, 0.2858], ["C", "8f", 0.0823, 0.4764, 0.0876], ["C", "8f", 0.1261, 0.3894, 0.9596], ["C", "8f", 0.1322, 0.2323, 0.0337], ["C", "8f", 0.1543, 0.4241, 0.8696], ["C", "8f", 0.1646, 0.0318, 0.0446], ["O", "8f", 0.0413, 0.1101, 0.6999], ["O", "8f", 0.0493, 0.1426, 0.333], ["O", "8f", 0.1599, 0.3958, 0.3424], ["O", "8f", 0.173, 0.2744, 0.8255], ["O", "8f", 0.169, 0.0627, 0.633], ["O", "8f", 0.186, 0.041, 0.4728], ["O", "8f", 0.2385, 0.4012, 0.6809], ["N", "8f", 0.0939, 0.4591, 0.4961], ["N", "8f", 0.1054, 0.2897, 0.1134], ["H", "8f", 0.058, 0.4297, 0.6327], ["H", "8f", 0.0795, 0.3244, 0.4563], ["H", "8f", 0.2203, 0.4089, 0.7416], ["H", "8f", 0.2154, 0.2785, 0.6426], ["S", "4e", 0, 0.013, 0.25]], "relaxed_in": "r²SCAN+rVV10", "starting_structure": "a measured one from the Crystallography Open Database"}, "ground_state": {"method": "r²SCAN+rVV10", "program": "our DFT code", "energy_above_hull_meV_per_atom": 103, "magnetic_order_without_4f_moments": "none"}, "notes_on_the_results": {"notes": ["Charges from +4 to 0 were calculated, in a supercell of 156 atoms whose images lie 11.0 Å apart. There, at one mean-value k-point, away from Γ, VASP relaxed 16 defect structures with PBEsol, and then, with r²SCAN+rVV10, the best at each charge that the defect held. A relaxation stops, often at its first step in the second functional, once it is predicted to gain under 4 meV more in the first or 8 meV in the second, and that gain is counted. One that runs out of steps may have up to 50 meV left. The size correction (after Kumagai and Oba) uses a static permittivity of 4.7 to 6.1 by axis. Of two sites it is on the one that is lowest at a charge of +2, by 1.52 eV in PBEsol. Its other charges were started only there, and on another site its levels may differ. Of the seven sites that O has, only three were calculated.", "Aligned by the mean electrostatic potential, HSE06's valence-band top lies 0.44 eV below r²SCAN+rVV10's, and its conduction-band bottom 0.43 eV above r²SCAN+rVV10's, whose gap is 3.65 eV with the supercell's settings. The 4f electrons of Dy are held in the core, so any band edge, level or trapping that they would bring is left out. Unless it is said below, a deep level stays put while those edges move, so its depth changes by that edge's shift.", "The level (+2/0) takes more than one electron at once (negative U), and there the charge +1 lies 0.89 eV higher.", "At a charge of +2, one H atom nearby moves 1.0 Å away from the site, and then has 1 O at 1.01 Å, while one other H atom moves 0.7 Å away from the site, and 4 atoms have between them formed 2 H–O bonds of 0.97 to 1.01 Å. At a charge of 0, one H atom nearby moves 1.1 Å, into the empty site, and then has 1 H at 0.76 Å, while one other H atom moves 0.7 Å towards the site.", "By these energies the crystal can't form from H₂, N₂ and O₂ at 1000 K and 1 bar (−0.71 eV for H, −1.03 eV for N and −1.10 eV for O), so, of the growths that its competing phases allow, the one that needs the least of those gases is taken, whether or not it is the best. These energies put the crystal 102 meV per atom above its competing phases of other formulas, so it is taken as level with them, which narrows the chemical potentials' range or fixes them.", "It didn't settle on every site, so a lower one may have been missed. No run was made at a negative charge, since the search stops where PBEsol shows no level of the defect's own for more electrons, so such a state isn't ruled out. Not every starting structure settled in the search for a distortion that traps an electron at a charge of +2, so a lower state at a charge of +1 may have been missed.", "These further numbers aren't settled. At a charge of +1 the search for a trapped electron found one that is bound by 2.49 eV, but without the electron that structure relaxes in PBEsol to 0.11 eV below the counted one at +2. The distortion that traps the electron costs 0.78 eV, so that its light would peak at 1.24 eV.", "These numbers aren't settled, and are only for information. With the Fermi level at the valence-band top, the formation energy came out at 0.77 eV at a charge of +1.", "With the Fermi level less than 0.94 eV above the valence-band top its energy is below zero, so it would form until it had pushed the Fermi level back. No growth is in equilibrium with so unstable a crystal. Its own atoms' chemical potentials are on average 0.10 eV higher than those that are used, and one element's may be many times that, which would shift the formation energies, but not the levels.", "Only the nearest neighbours are listed, so longer bonds may be left out. HSE06 often makes so wide a gap too narrow, by a few tenths of an eV or, in the widest, by over 2 eV, so levels may lie further from one edge or both than is given, and one just inside the true gap may be missed. The edges' error also passes into the formation energies of charged states, and of those with a shallow or localised carrier."]}, "run_times": {"this_property": ["Our DFT code, r²SCAN single point, 2 runs (78 atoms): 14 s (16 k-points) and 15 s (60 k-points) on 16 vCPUs.", "Our DFT code, r²SCAN single point with band energies, 3 runs (78 atoms): from 14 s (16 k-points, bands at 5 k-points) to 19 s (30 k-points, bands at 4 k-points) on 16 vCPUs, summing to 52 s.", "Our DFT code, HSE06 single point with band energies (78 atoms, 9 k-points, bands at 1 k-point): 4.7 min on 32 vCPUs (Intel Xeon).", "Our DFT code, r²SCAN DFPT Γ-point phonons, permittivity and Born charges with their ground state (78 atoms, 16 k-points): 2.7 h on 16 vCPUs (AMD EPYC).", "pydefect, finite-size charge corrections, 21 runs: 2 to 9 s each on 4 vCPUs, summing to 62 s.", "Its runs, timed or not, include those on the perfect crystal, and any on an element, but not those behind its hull of competing phases."]}}